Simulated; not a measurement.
{"formula": "BiTcO4F", "space_group": "C2/m", "property": "electric field gradients and quadrupole couplings", "method": {"name": "r²SCAN", "program": "dft", "known_error": "In our tests on 74 crystals, none a known magnet or with a U, 83 quadrupole couplings lay typically 10% from the measured ones, but small ones can be far off, and in four salts with nearly degenerate d orbitals Fe's Mössbauer splittings were mostly 1.6 to 3 times too large."}, "notes": ["The gradients are for atoms at rest. Vzz is the tensor's principal value of largest size. A coupling is the size of eQVzz/h, for the isotope's tabulated quadrupole moment Q (Stone, IAEA, INDC(NDS)-0833, 2021, and for Bi arXiv:2503.19488). A site's number counts its element's sites in the structure's order. The gradients are calculated with harder PAW data than usual, which can change the gradients at elements other than Bi by about a tenth.", "Spin–orbit coupling is left out, which can move the gradients at and beside Bi. In our tests it moved some heavy elements' by next to nothing, and Bi's in Bi₂Se₃ by over half.", "The gradients are those of the magnetic state, whose order, uneven filling of the orbitals or slight distortion can give a site a gradient or an asymmetry that the structure's symmetry forbids. Where it makes a site's atoms differ, the largest is given. An NQR line leaves out the hyperfine field of that order, which would split it.", "The remaining notes are on the crystal's structure and ground state.", "r²SCAN can choose the wrong magnetic order, or give one to a crystal that really has none."], "caution": "The crystal's structure or ground state is in some doubt; see the notes after the results.", "structure": {"cell": {"a": 9.725, "b": 7.223, "c": 7.038, "beta": 105.2}, "sites": [["Bi", "4i", 0.2019, 0, 0.0932], ["Tc", "4i", 0.3518, 0, 0.7022], ["O", "4i", 0.2389, 0, 0.4699], ["O", "4i", 0.4672, 0, 0.2663], ["O", "8j", 0.1979, 0.323, 0.1447], ["F", "4i", 0.0176, 0, 0.8288]], "relaxed_in": "r²SCAN", "starting_structure": "a calculated one from the Alexandria database"}, "values": {"sites": {"Bi": {"Vzz_1e21_V_per_m2": 4.73, "asymmetry": 0.74, "Vzz_axis": "at 17° to its shortest bond (to F)", "isotope": "209Bi", "quadrupole_coupling_size_MHz": 48.3, "highest_NQR_line_MHz": 7.68}, "Tc": {"Vzz_1e21_V_per_m2": -13.1, "asymmetry": 0.54, "isotope": "99Tc", "quadrupole_coupling_size_MHz": 40.9, "highest_NQR_line_MHz": 6.65}, "O1": {"Vzz_1e21_V_per_m2": -5.71, "asymmetry": 0.11, "isotope": "17O", "quadrupole_coupling_size_MHz": 3.53, "highest_NQR_line_MHz": 1.06}, "O2": {"Vzz_1e21_V_per_m2": -5.43, "asymmetry": 0.14, "isotope": "17O", "quadrupole_coupling_size_MHz": 3.36, "highest_NQR_line_MHz": 1.0}, "O3": {"Vzz_1e21_V_per_m2": 6.38, "asymmetry": 0.3, "isotope": "17O", "quadrupole_coupling_size_MHz": 3.95, "highest_NQR_line_MHz": 1.16}, "F": {"Vzz_1e21_V_per_m2": 7.46, "asymmetry": 0.29}}}, "ground_state": {"method": "r²SCAN", "program": "dft", "energy_above_hull_meV_per_atom": 66, "magnetic_order": "antiferromagnetic"}, "notes_on_the_results": {"notes": ["By Löwdin's projections, Bi's p orbital along the axis of Vzz holds 0.44 electrons, and the two across it 0.47 each on average. These counts move charge from anions to cations, so they compare only between sites with like neighbours, and to about 0.03 electron. In our tests an imbalance of under 0.2 electron followed the gradient poorly.", "The remaining notes are on the crystal's structure and ground state.", "Without a U, the gap in r²SCAN of a compound with moments on an open d shell can be several times too narrow."]}, "run_times": {"this_property": ["r²SCAN single point with electric field gradients (14 atoms, 180 k-points, spin-polarised, 800 eV cutoff): 84 s on 16 vCPUs (Intel Xeon).", "r²SCAN single point (14 atoms, 180 k-points, spin-polarised): 66 s on 16 vCPUs (Intel Xeon).", "Together these used 40 vCPU-minutes."]}}